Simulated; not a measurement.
{"material": "amorphous Sn₅₆Ga₂₂Zn₁₃In₉ oxide", "family": "amorphous oxide semiconductors", "design": {"base": "Sn", "second": "Zn", "second_percent": 13, "third": "In", "third_percent": 9, "fourth": "Ga", "fourth_percent": 22}, "nominal_atomic_percent": {"Ga": 8.1, "In": 3.31, "O": 63.17, "Sn": 20.63, "Zn": 4.79}, "method": "The learned potential PET-MAD-S 1.6 cooled 6 melts of about 101 atoms (starting temperature 3200 to 3900 K) at 71 to 86 K/ps, with its pressure corrected to DFT's, to 45% of their starting temperature, and then to 300 K in a few ps. r²SCAN+rVV10 then relaxed each glass's atoms and volume at 0 K. Springs kept the hot anions from pairing. So fast a quench leaves more disorder than a real glass has, and the composition may really crystallise or unmix. VASP then calculated the cells in r²SCAN+rVV10 at one k-point, without spin. A cell counts as relaxed if no force is over 0.15 eV/Å. A learned potential proposes how the ions follow a strain or a field, and directions in which it slides are pinned. That can leave one cell's modulus a fifth too high. The moduli are Voigt's averages, an upper bound. Neighbours are counted within 1.32 times the cation's usual distance to its three nearest anions, and their means are over the cations. The mean bond length averages each kind of bond's median. The formation energy is from the elements' crystals and molecules, whose runs had their own cutoff and k-meshes, with no correction. The electrons' responses are plain r²SCAN's. ε∞ is from our DFT code, by perturbation theory on a 3×3×3 mesh, with the cells as VASP had relaxed them. The ions' part of κ is VASP's, with Born charges from a finite field at one k-point. The spectrum is VASP's, of independent electrons on a 3×3×3 mesh, with the empty bands raised by HSE06's shift. Tauc's line is fitted where α is 30,000 to 200,000 per cm, and no gap is given where it ends well below the cells' lowest transitions. The index is at 633 nm, from our DFT code's ε∞, with that spectrum's dispersion.", "check_against_measurements": {"summary": "Against measurements on dense films and bulk glasses of oxides and oxynitrides, this method's mean error, and its root-mean-square error in a change, were: density 1% low and 5% (45 cases); Young's modulus 18% low and 21% (29 cases); index 1% high and 3% (34 cases); dielectric constant κ 3% low and 37% (76 cases); Tauc gap 13% low and 23% (31 cases, and 1 with no value). Over amorphous materials of all sorts, they were 1% high and 2% for 50 bond lengths, and 1% high and 13% for 53 coordination numbers. No formation energy or thermal conductivity was compared. Those cases had ε∞ from VASP's finite field at one k-point, so the index and κ with our DFT code's ε∞ haven't been compared with measurements.", "properties": {"density": {"bar": "met", "least_change_taken_as_resolved": "12%"}, "Young's modulus": {"bar": "missed, with an error in a change of 21% (23% among films), against a bar of 11% and 64% for predicting no change", "least_change_taken_as_resolved": "26%"}, "refractive index": {"bar": "missed, with an error in a change of 4.1% among films, against a bar of 3.5% and 19% for predicting no change", "least_change_taken_as_resolved": "7%"}, "dielectric constant κ": {"bar": "missed, with an error in a change of 37% (45% among films), against a bar of 15% and 90% for predicting no change", "least_change_taken_as_resolved": "57%"}, "mean bond length": {"bar": "missed, with an error in a change of 2.7% among films, against a bar of 2% and 22% for predicting no change", "least_change_taken_as_resolved": "4%"}, "mean coordination number": {"bar": "missed, with an error in a change of 13% (15% among films), against a bar of 10% and 69% for predicting no change", "least_change_taken_as_resolved": "17%"}}}, "density_g_per_cm3": {"mean": 6.3, "standard_error": 0.057, "cells": 6}, "youngs_modulus_gpa": {"mean": 123.194, "standard_error": 4.694, "cells": 6}, "refractive_index": {"mean": 2.107, "standard_error": 0.011, "cells": 4}, "static_dielectric_constant": {"mean": 14.559, "standard_error": 0.328, "cells": 4}, "mean_coordination": {"mean": 5.464, "standard_error": 0.058, "cells": 6}, "mean_bond_length_angstrom": {"mean": 2.039, "standard_error": 0.003, "cells": 6}, "formation_energy_ev_per_atom": {"mean": -1.783, "standard_error": 0.004, "cells": 6}, "reuss_lower_bound_on_youngs_modulus_gpa": 113.615, "neighbours": {"Ga": {"O": {"number": 4.78, "median_distance_angstrom": 1.908}}, "In": {"O": {"number": 5.7, "median_distance_angstrom": 2.174}}, "O": {"Ga": {"number": 0.622, "median_distance_angstrom": 1.908}, "In": {"number": 0.297, "median_distance_angstrom": 2.174}, "Sn": {"number": 1.909, "median_distance_angstrom": 2.065}, "Zn": {"number": 0.359, "median_distance_angstrom": 2.019}}, "Sn": {"O": {"number": 5.864, "median_distance_angstrom": 2.065}}, "Zn": {"O": {"number": 4.759, "median_distance_angstrom": 2.019}}}, "notes_on_the_results": {"remarks": ["HSE06's highest filled and lowest empty levels at Γ, which may be a defect's, lie 2.35, 2.29, 2.61, 2.16 eV apart in the cells. It puts the six levels on each side of the gap 1.16 eV further apart, on average, than r²SCAN does.", "No Tauc gap is given, since the fitted line ends below the cells' lowest transitions.", "The cells' own indices are 2.112, 2.132, 2.078, 2.107, and those cells' mean density is 6.300 g/cm³."]}, "run_times": ["r²SCAN response to a field in our DFT code, 4 runs (98 to 103 atoms): 29 to 35 s each on one H100."]}